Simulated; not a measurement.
{"formula": "HfSiO4", "space_group": "I4_1/amd", "property": "a dopant's or impurity's charge states, levels and formation energy", "of": {"defect": "Zr on Hf's site"}, "series": ["Guests on Hf's site in HfSiO4 (I4_1/amd)", "Zr on Hf's site in different crystals"], "results": {"r²SCAN": {"method": {"name": "r²SCAN supercell at one k-point, searched from several starting structures in PBEsol, corrected for its size, and set against HSE06's band edges, with the energies of the states that are stable or nearly so from a larger supercell of 252 atoms", "program": "VASP 6.6.1 for the supercells and the alignment of the band edges, and our DFT code for the host's permittivities, gap in HSE06 and competing phases, with our own scripts for the search, the relaxations and the size correction", "known_error": "As it's run here, against 33 measured levels of 4d and 5d metals on a site (21 in Si or Ge), this method was 0.18 eV off on average, or 14% of the gap (35% at worst), and mostly too high, where guessing mid-gap is 26% off. Any that it didn't find in the gap (5) count as at its edge. That passed our mark. The tests of the method as it's run here weren't blind: the calculation, and our rules for which values count, were refined after results on those cases had been seen, though nothing was fitted to them. Formation energies were checked only for 8 interstitial 3d metals in Si, and were 0.43 eV (16%) from measured ones on average, and mostly too low.", "formation_energies": "They are VASP's, all lowered by 0.18 eV, which is our DFT code's difference from it on single points at a charge of 0, each with its own elements. That is because VASP's PAW files here are lighter."}, "values": {"host_band_gap_in_HSE06_eV": 7.25, "stable_charges": [0, -1], "transition_levels": [{"charges": "0/-1", "above_valence_band_eV": 6.5, "below_conduction_band_eV": 0.74}], "formation_energy_with_fermi_level_at_valence_band_top_eV": {"0": 0.0, "-1": 6.51}, "formation_energy_with_fermi_level_in_mid_gap_eV": 0.0, "growth_for_these_energies": {"favours_the_defect": "most", "chemical_potentials_from_elements_at_0_K_eV": {"Zr": -9.29, "Hf": -9.45}, "in_equilibrium_with": ["solid ZrSiO₄ from the Materials Project"]}, "unpaired_electrons": {"0": 0, "-1": 1}, "capture_of_a_carrier": {"charge_before": -1, "captures": "hole", "zero_phonon_line_eV": 6.5, "relaxation_energy_eV": 0.7, "mean_phonon_energy_meV": 92, "huang_rhys_factor": 7.6, "classical_barrier_to_nonradiative_capture_eV": 12.05, "emission_peak_if_radiative_eV": 5.8, "emission_width_at_300_K_eV": 0.62}}, "bader_charges": {"method": "Bader's partition of r²SCAN's density in our DFT code, on VASP's structures and spins, in units of e. They are usually much smaller than formal charges.", "by_the_cell's_charge": {"0": {"guest": 2.77, "atom_that_it_replaces": 2.81, "nearest_neighbours": [{"element": "O", "count": 8, "mean_charge": -1.53, "in_the_perfect_crystal": -1.53}]}, "−1": {"guest": 2.32, "atom_that_it_replaces": 2.81, "nearest_neighbours": [{"element": "O", "count": 8, "mean_charge": -1.55, "in_the_perfect_crystal": -1.53}]}}}, "second_code": {"method": "Our DFT code repeated the stable states in r²SCAN as single points on VASP's structures and spins, with its own PAW files and its own energies of the elements. It then searched each for a lower electronic state, with the spin free and the atoms held. The structures, the band edges, any change in a larger supercell and any hydrogen-like estimate are taken from the first calculation, so those aren't checked. For a localised carrier only the closed shell at its structure was repeated, since its energy is taken from that.", "levels_above_valence_band": {"(0/−1)": {"VASP_eV": 6.5, "dft_eV": 6.53, "difference_as_percent_of_the_gap": 0.4}}, "formation_energy_from_the_elements_in_mid_gap": {"dft_eV": 0.17, "difference_as_percent": -51.9}, "search_by_charge": {"0": "It found no state more than 0.05 eV lower.", "−1": "It found no state more than 0.05 eV lower."}}, "g0w0": {"method": "Our DFT code ran G₀W₀ from r²SCAN, without spin–orbit coupling, on the host's own cell, with a k-mesh of 3×3×3, and on the defect's closed shells, with the supercell's 96 sites and one k-point. A closed shell's quasiparticle gives the level with the atoms held, and our own code corrects that for the cell's size, taking its charge as a point. VASP's energy of the relaxation that follows is added where an electron leaves, and subtracted where one arrives. A level that takes several electrons at once is the mean of its steps. These levels weren't converged in the cell's size or checked against measurements, and a d or f level can depend strongly on the functional from which G₀W₀ starts.", "host's_gap_eV": 8.12, "levels": {"(0/−1)": {"r²SCAN's_level_as_percent_of_HSE06's_gap": 90, "G₀W₀'s_level_above_its_valence_band_eV": 7.17, "as_percent_of_its_gap": 88, "steps": [{"from_charge": 0, "to_charge": -1, "G₀W₀'s_level_with_the_atoms_held_eV": 7.64, "r²SCAN's_relaxation_energy_eV": 0.51, "change_in_a_larger_supercell_eV": 0.04}]}}}}, "HSE06": {"method": {"name": "HSE06 supercell at one k-point, with the atoms relaxed from where r²SCAN left them after a search in PBEsol, and also from where the other hybrid did, and corrected for its size, with r²SCAN's changes of energy in a larger supercell of 252 atoms", "program": "Our DFT code, after the semilocal runs in VASP 6.6.1, with our own scripts for the search, the relaxations and the size correction", "known_error": "As it's run here, against 33 measured levels of 4d and 5d metals on a site (21 in Si or Ge), this method was 0.12 eV off on average, or 10% of the gap (32% at worst), and mostly too high, where guessing mid-gap is 26% off. Any that it didn't find in the gap (6) count as at its edge. That passed our mark. The tests of the method as it's run here weren't blind: the calculation, and our rules for which values count, were refined after results on those cases had been seen, though nothing was fitted to them."}, "values": {"stable_charges": null, "transition_levels": null}}, "DD-RSH-CAM": {"method": {"name": "DD-RSH-CAM supercell at one k-point, with the atoms relaxed from where r²SCAN left them after a search in PBEsol, and corrected for its size, with r²SCAN's changes of energy in a larger supercell of 252 atoms", "program": "Our DFT code, after the semilocal runs in VASP 6.6.1, with our own scripts for the search, the relaxations and the size correction", "known_error": "As it's run here, against 31 measured levels of 4d and 5d metals on a site (21 in Si or Ge), this method was 0.17 eV off on average, or 13% of the gap (32% at worst), and mostly too high, where guessing mid-gap is 25% off. Any that it didn't find in the gap (6) count as at its edge. That passed our mark. It gave no value for 2 more. The tests of the method as it's run here weren't blind: the calculation, and our rules for which values count, were refined after results on those cases had been seen, though nothing was fitted to them."}, "values": {"host_band_gap_eV": 8.89, "stable_charges": null, "transition_levels": [{"charges": "+1/0", "above_valence_band_eV": null, "below_conduction_band_eV": null}, {"charges": "0/-1", "above_valence_band_eV": 7.48, "below_conduction_band_eV": 1.41}, {"charges": "-1/-2", "above_valence_band_eV": 8.56, "below_conduction_band_eV": 0.34}], "capture_of_a_carrier": {"charge_before": -1, "captures": "hole", "zero_phonon_line_eV": 7.48, "relaxation_energy_eV": 1.0, "mean_phonon_energy_meV": 94, "huang_rhys_factor": 10.5, "classical_barrier_to_nonradiative_capture_eV": 10.56, "emission_peak_if_radiative_eV": 6.48, "emission_width_at_300_K_eV": 0.74}}}}, "formation_energy_from_the_elements_in_mid_gap": {"about": "The guest comes from its element at 0 K, and any atom that it replaces returns to its own, so no compound limits their chemical potentials. The Fermi level is in the middle of HSE06's gap, and each method has its own lowest charge there. The elements have r²SCAN's structures and magnetic orders in each method, but for weak moments and moves worth under 0.05 eV, and any change that r²SCAN found in a larger supercell is added in each. Unless it's noted otherwise, the r²SCAN and rev-vdW-DF2 values are VASP's, shifted by our DFT code's difference from it on single points in r²SCAN. The HSE06 value comes from the same code and supercells as its levels, with no dispersion forces. The rev-vdW-DF2 value comes from single points in VASP on r²SCAN's structures and spins, at each charge within 0.5 eV of the lowest in r²SCAN. HSE06's and rev-vdW-DF2's formation energies haven't been checked against measurements.", "r²SCAN": {"program": "VASP, shifted towards our DFT code", "charge": 0, "energy_eV": 0.17}, "HSE06": {"no_value": "It isn't settled in this method."}, "rev-vdW-DF2": {"program": "VASP, shifted towards our DFT code", "charge": 0, "energy_eV": 0.15}, "agreement": {"on_the_sign": "they agree", "spread_eV": 0.02, "spread_as_percent_of_the_mean_size": 13}}, "explaining_quantities": {"about": "These are for the first supercell, and the charges that came out stable, except those whose energy is only an estimate. Each functional relaxes from the last one's structure, and stops once it's predicted to gain under 8 meV more (16 in r²SCAN, after its first step), so distances may be a few hundredths of an Å off its own minimum, or still the last one's. One k-point can split bonds that should be equal, by as much as 6% for a soft centre in a narrow gap, and so a splitting of that size doesn't show a real distortion. A guest's move off its site may be false too. Orbitals are Kohn–Sham ones at the supercell's one k-point, which misses the band edges, and count from that functional's own valence-band top with no correction for the cell's charge, so they aren't transition levels. The nearest atoms needn't all be bonded.", "host_band_edges_on_r²SCAN's_structure_with_the_mean_potentials_aligned": {"r²SCAN": {"valence_band_top_eV": 0.0, "conduction_band_bottom_eV": 5.95}, "HSE06": {"valence_band_top_eV": -0.82, "conduction_band_bottom_eV": 6.43}}, "host_static_permittivity_in_r²SCAN_principal_values": [11.6, 11.6, 11.6], "r²SCAN": {"moments_and_shares": "within VASP's atomic spheres", "nearest_atoms_of_the_replaced_atom_Å": {"O": [2.11, 2.11, 2.11, 2.11, 2.26, 2.26, 2.26, 2.26]}, "by_charge": {"+1": {"is_settled": false, "nearest_atoms_Å": {"O": [2.11, 2.12, 2.12, 2.14, 2.24, 2.24, 2.29, 2.39]}, "guest_off_its_site_Å": 0.05, "largest_move_of_a_host_atom_Å": 0.1, "percent_of_the_trapped_carrier_on_the_guest": 0}, "0": {"no_atom_moved_in_this_functional": true, "nearest_atoms_Å": {"O": [2.13, 2.13, 2.13, 2.13, 2.28, 2.28, 2.28, 2.28]}, "guest_off_its_site_Å": 0.0, "largest_move_of_a_host_atom_Å": 0.02, "the_cell's_moment_μB": 0, "highest_filled_orbital": {"eV": -0.03, "percent_on_the_guest": 0}, "lowest_empty_orbital": {"eV": 5.51, "percent_on_the_guest": 80}}, "-1": {"nearest_atoms_Å": {"O": [2.19, 2.19, 2.19, 2.19, 2.32, 2.32, 2.32, 2.32]}, "guest_off_its_site_Å": 0.0, "largest_move_of_a_host_atom_Å": 0.08, "the_cell's_moment_μB": 1, "moment_on_the_guest_μB": 0.65, "highest_filled_orbital": {"eV": 5.65, "percent_on_the_guest": 79}, "lowest_empty_orbital": {"eV": 5.95, "percent_on_the_guest": 0}}}}, "HSE06": {"moments_and_shares": "Hirshfeld's and Voronoi's, in our DFT code", "nearest_atoms_of_the_replaced_atom_Å": {"O": [2.12, 2.12, 2.12, 2.12, 2.26, 2.26, 2.26, 2.26]}, "by_charge": {"0": {"is_settled": false, "nearest_atoms_Å": {"O": [2.12, 2.12, 2.12, 2.13, 2.26, 2.26, 2.26, 2.27]}, "guest_off_its_site_Å": 0.0, "largest_move_of_a_host_atom_Å": 0.01, "the_cell's_moment_μB": 0, "highest_filled_orbital": {"eV": -0.02, "percent_on_the_guest": 0}, "lowest_empty_orbital": {"eV": 6.85, "percent_on_the_guest": 56}}, "-1": {"is_settled": false, "nearest_atoms_Å": {"O": [2.19, 2.19, 2.19, 2.2, 2.32, 2.32, 2.32, 2.32]}, "guest_off_its_site_Å": 0.0, "largest_move_of_a_host_atom_Å": 0.08, "the_cell's_moment_μB": 1, "moment_on_the_guest_μB": 0.74, "highest_filled_orbital": {"eV": 5.97, "percent_on_the_guest": 66}, "lowest_empty_orbital": {"eV": 7.24, "percent_on_the_guest": 0}}}}, "DD-RSH-CAM": {"moments_and_shares": "Hirshfeld's and Voronoi's, in our DFT code", "nearest_atoms_of_the_replaced_atom_Å": {"O": [2.13, 2.13, 2.13, 2.13, 2.26, 2.26, 2.26, 2.26]}, "by_charge": {"+2": {"is_settled": false, "nearest_atoms_Å": {"O": [2.02, 2.05, 2.11, 2.17, 2.19, 2.23, 2.32, 2.42]}, "guest_off_its_site_Å": 0.23, "largest_move_of_a_host_atom_Å": 0.9, "the_cell's_moment_μB": 0, "highest_filled_orbital": {"eV": -0.05, "percent_on_the_guest": 0}, "lowest_empty_orbital": {"eV": 7.05, "percent_on_the_guest": 2}}, "+1": {"is_settled": false, "nearest_atoms_Å": {"O": [2.08, 2.12, 2.12, 2.16, 2.2, 2.2, 2.3, 2.46]}, "guest_off_its_site_Å": 0.1, "largest_move_of_a_host_atom_Å": 0.18, "the_cell's_moment_μB": 1, "moment_on_the_guest_μB": 0.0, "highest_filled_orbital": {"eV": -0.04, "percent_on_the_guest": 0}, "lowest_empty_orbital": {"eV": 3.3, "percent_on_the_guest": 0}}, "0": {"is_settled": false, "nearest_atoms_Å": {"O": [2.13, 2.13, 2.13, 2.13, 2.26, 2.26, 2.26, 2.26]}, "guest_off_its_site_Å": 0.0, "largest_move_of_a_host_atom_Å": 0.0, "the_cell's_moment_μB": 0, "highest_filled_orbital": {"eV": -0.02, "percent_on_the_guest": 0}, "lowest_empty_orbital": {"eV": 8.5, "percent_on_the_guest": 56}}, "-1": {"is_settled": false, "nearest_atoms_Å": {"O": [2.21, 2.21, 2.21, 2.21, 2.32, 2.32, 2.32, 2.32]}, "guest_off_its_site_Å": 0.0, "largest_move_of_a_host_atom_Å": 0.09, "the_cell's_moment_μB": 1, "moment_on_the_guest_μB": 0.77, "highest_filled_orbital": {"eV": 6.16, "percent_on_the_guest": 68}, "lowest_empty_orbital": {"eV": 8.87, "percent_on_the_guest": 0}}, "-2": {"is_settled": false, "nearest_atoms_Å": {"O": [2.19, 2.21, 2.21, 2.23, 2.24, 2.34, 2.34, 2.35]}, "guest_off_its_site_Å": 0.03, "largest_move_of_a_host_atom_Å": 0.11, "the_cell's_moment_μB": 2, "moment_on_the_guest_μB": 0.77, "highest_filled_orbital": {"eV": 7.16, "percent_on_the_guest": 0}, "lowest_empty_orbital": {"eV": 8.87, "percent_on_the_guest": 0}}}}}, "structure": {"host": {"relaxed_in": "r²SCAN", "relaxed_by": "our DFT code", "origin_choice": 2, "cell": {"a": 6.581, "c": 5.971}, "sites": [["Hf", "4a", 0, 0.75, 0.125], ["Si", "4b", 0, 0.25, 0.375], ["O", "16h", 0, 0.0654, 0.1948]], "starting_structure": "a measured one from the Crystallography Open Database"}, "defect_in_r²SCAN": {"supercell_vectors_Å": [[6.581, -6.581, 5.971], [6.581, 6.581, 5.971], [-6.581, -6.581, 5.971]], "the_16_nearest_atoms_from_the_guest_by_charge_Å": {"+1, not settled": [["O", 0.0, -2.07, 0.37], ["O", 2.06, 0.06, -0.5], ["O", -2.06, 0.05, -0.5], ["O", 0.0, 2.12, 0.34], ["O", -1.22, 0.02, 1.87], ["O", 1.22, 0.02, 1.87], ["O", 0.0, -1.2, -1.95], ["O", 0.0, 1.25, -2.04], ["Si", 0.0, 0.02, 2.95], ["Si", 0.0, -0.06, -3.08], ["Si", 0.0, -3.28, 1.46], ["Hf", -3.3, 0.03, 1.45], ["Hf", 3.3, 0.03, 1.45], ["Si", 0.0, 3.32, 1.44], ["Hf", 0.0, -3.29, -1.54], ["Si", -3.3, 0.03, -1.55]], "0": [["O", 0.0, -2.09, 0.41], ["O", -2.09, 0.0, -0.41], ["O", 0.0, 2.09, 0.41], ["O", 2.09, 0.0, -0.41], ["O", 0.0, 1.22, -1.92], ["O", 1.22, 0.0, 1.92], ["O", -1.22, 0.0, 1.92], ["O", 0.0, -1.22, -1.92], ["Si", 0.0, 0.0, 2.99], ["Si", 0.0, 0.0, -2.99], ["Hf", -3.29, 0.0, 1.49], ["Hf", 0.0, 3.29, -1.49], ["Hf", 3.29, 0.0, 1.5], ["Hf", 0.0, -3.29, -1.5], ["Si", -3.3, 0.0, -1.5], ["Si", 0.0, -3.3, 1.49]], "-1": [["O", 2.15, 0.0, -0.41], ["O", 0.0, -2.15, 0.4], ["O", 0.0, 2.15, 0.4], ["O", -2.15, 0.0, -0.4], ["O", 1.24, 0.0, 1.96], ["O", -1.24, 0.0, 1.96], ["O", 0.0, 1.24, -1.96], ["O", 0.0, -1.24, -1.96], ["Si", 0.0, 0.0, 3.0], ["Si", 0.0, 0.0, -3.0], ["Hf", 3.27, 0.0, 1.47], ["Hf", 0.0, -3.28, -1.47], ["Hf", 0.0, 3.28, -1.48], ["Hf", -3.28, 0.0, 1.47], ["Si", 0.0, -3.33, 1.5], ["Si", 3.33, 0.0, -1.5]]}}}, "notes": {"on all the methods": ["Charges from +2 to −2 were calculated, in a supercell of 96 atoms whose images lie 11.1 Å apart. There, at one mean-value k-point, away from Γ, VASP relaxed 30 defect structures with PBEsol, and then, with r²SCAN, the best at each charge that the defect held. A relaxation stops, often at its first step in the second functional, once it is predicted to gain under 4 meV more in the first or 8 meV in the second (16 after its first step), and that gain is counted. One that runs out of steps may have up to 50 meV left. The size correction (after Kumagai and Oba) uses a static permittivity of 11.6. Of the structures in PBEsol, 8 began from random distortions, at charges of 0 and −1. Where PBEsol left other forms near the best there, the lowest few were relaxed in r²SCAN too. Last, two in PBEsol began from the best structure of a nearby charge. That stage found no clearly lower state that is counted.", "An electron that might trap itself beside it wasn't sought.", "Every value leaves out spin–orbit coupling, which in r²SCAN hardly changes the host's gap.", "The host was relaxed with its symmetry kept. On a coarser k-mesh that both codes took, VASP's gap with the supercell's PAW files differs from our DFT code's in HSE06 by −0.108 eV (−1.5%), and in DD-RSH-CAM by −0.195 eV (−2.2%). The conduction-band bottom is set by our DFT code's gap, so depths below it from VASP's cells would change by as much against VASP's own.", "DD-RSH-CAM's share of exact exchange comes from the electronic permittivity in r²SCAN, and wasn't made self-consistent. Fitted to the screening in the random-phase approximation on r²SCAN's bands, its inverse range is 1.49 Å⁻¹.", "The search can still miss a lower structure. In 91 settled defects of a random sample, twelve further random starting structures at each charge that they held lowered the least energy at some Fermi level by over 0.1 eV in 11, in r²SCAN's first supercell. The median of those falls was 0.4 eV (17% of the gap), and the largest 1.9 eV. Counting unstable charges too, 27 of 424 states fell by over 0.1 eV. This record's values include no such further random structures.", "To scale any error here, 0.1 eV is 1.4% of this crystal's gap in HSE06. The tests and other runs of ours that the methods' notes cite mostly used earlier builds of the programs."], "on r²SCAN": ["Aligned by the mean electrostatic potential, HSE06's valence-band top lies 0.82 eV below r²SCAN's, and its conduction-band bottom 0.48 eV above r²SCAN's, whose gap is 5.95 eV with the supercell's settings. Unless it is said below, a deep level stays put while those edges move, so its depth changes by that edge's shift.", "With r²SCAN, VASP also relaxed the states that are stable or nearly so in a larger supercell, of 252 atoms whose images lie 14.5 Å apart, and corrected them likewise. That changed their energies by −0.04 eV at +1 with the hole trapped, 0.00 eV at 0 and +0.04 eV at −1. The results include those changes, while the structures and the relaxation that follows a capture are the first cell's. Any other charge takes the change of the nearest one that was repeated without a trapped carrier. Counting from the valence-band top, the first cell alone gave (+1/0) at 0.30 eV; (0/−1) at 6.46 eV. Not all of that is settled.", "At a charge of 0, it has 8 O at 2.13 to 2.28 Å, where Hf had 8 O at 2.12 to 2.26 Å. At a charge of −1, with one unpaired electron and 84% of the atoms' spin on one Zr, it has 8 O at 2.19 to 2.32 Å, where Hf had 8 O at 2.12 to 2.26 Å. At a charge of +1 the defect has the localised hole. 58% of its orbital is on one O. The O's bond to Si, of 1.63 Å, lengthens by 0.04 Å, its bond to Hf, of 2.11 Å, lengthens by 0.11 Å, and its bond to Zr, of 2.28 Å, lengthens by 0.12 Å.", "At a charge of +2 it or the atoms near it can rearrange, but the best such structure that was found misses being stable by 0.74 eV where it comes nearest: it has 8 O at 2.03 to 2.42 Å, where Hf had 8 O at 2.12 to 2.26 Å, and one O atom has moved 0.8 Å off its site, and two O have formed a bond of 1.52 Å.", "At a charge of −1 the defect can capture a hole from the valence-band top, which frees 6.50 eV. The atoms then move, by 1.1 amu^½ Å in mass-weighted distance, and give 0.70 eV to phonons, so the emission peaks at 5.80 eV. Of that relaxation, 0.34 eV is the correction for the cell's size, mostly for the ions' polarisation beyond it. The motion and its forces are only those within the cell. By the forces that set off that motion, the phonons' mean energy is 92 meV, and so the Huang–Rhys factor is 7.6. That makes the band 0.60 eV wide at half its height in the cold, and 0.62 eV at 300 K. The two states' parabolas cross 12.0 eV up, which is the classical barrier to capture without light. Any error in HSE06's gap passes into these energies. Stiff modes rule the phonons' mean energy, so the Huang–Rhys factor is a lower bound. This isn't the light of a transition within Zr's own d or f shells, which wasn't calculated. The hole is taken from its band's edge, though by this method it first traps itself in this crystal, by 0.36 eV, which would lower the zero-phonon line by as much. In our tests of an earlier version of this method in GaN, emission peaks were 0.15 to 0.9 eV too low, or 4 to 26% of its gap.", "Where Zr has a partly filled d or f shell, its levels are less sure, since r²SCAN misplaces such a shell.", "A hole traps itself beside it by 0.35 eV, and in the perfect crystal by 0.36 eV, so the defect hardly binds it, and the energy and levels at a charge of +1 aren't counted.", "These numbers aren't settled, and are only for information. With the Fermi level at the valence-band top, the formation energy came out at 0.40 eV at a charge of +2 and −0.34 eV at +1. A localised carrier's energy is from an orbital of the distorted cell without it, and moves with its band edge from r²SCAN to HSE06. Counted from the valence-band top, the runs put the level (+1/0) at 0.35 eV.", "With the Fermi level at the valence-band top, the formation energy is 14.81 eV at a charge of −2. By these runs that charge is never stable, and in a larger cell the defect may not keep it.", "O₂ is taken as no richer than at 1000 K and 1 bar, and all else is at 0 K. With the Fermi level less than 0.74 eV below the conduction-band bottom its energy is below zero, so it would form until it had pushed the Fermi level back.", "In GaN, two holes that spread as far over their neighbours as this one still came out about 0.2 eV too deep, or 6% of its gap, in the larger supercell. HSE06 often makes so wide a gap too narrow, by a few tenths of an eV or, in the widest, by over 2 eV, so levels may lie further from one edge or both than is given, and one just inside the true gap may be missed. The edges' error also passes into the formation energies of charged states, and of those with a shallow or localised carrier.", "The chemical potentials rest on energies at 0 K in r²SCAN, by our DFT code, of the elements, the host and any competing phases, each relaxed within its symmetry and searched for lower magnetic states in small cells. Those phases were picked from lists of known and predicted crystals by earlier calculations and learned potentials' estimates, so one may have been missed. Unmeasured cells that seem to be only the host with a little of the guest weren't counted.", "The formation energy depends only on the difference between the two chemical potentials, and other pairs may give the same.", "Only the nearest neighbours are listed, so longer bonds may be left out."], "on HSE06": ["Our DFT code then relaxed the perfect cell and seven of the defect's structures in HSE06, on the same lattice. The perfect cell's atoms moved by up to 0.01 Å, which gained 0.07 eV, and the defect's structures were given the same moves beforehand. The valence-band top and the gap of 7.24 eV are HSE06's by our DFT code for the crystal's own cell, whose atoms were relaxed likewise, but on a k-mesh and with its symmetry kept. That hardly changed the gap.", "At each structure's end our DFT code searched for a lower electronic state, with the net spin free. The atoms were held in that search, so it can miss a state that is lower only once they have moved. For the states that count it found none more than 0.03 eV lower.", "At a charge of −2 the defect was also relaxed from the structure and spin that it has in DD-RSH-CAM, which gave the state that counts, whose gain on relaxing is from there.", "With r²SCAN, VASP also relaxed the states that are stable or nearly so in a larger supercell, of 252 atoms whose images lie 14.5 Å apart, and corrected them likewise. That changed their energies by −0.04 eV at +1, 0.00 eV at 0 and +0.04 eV at −1. HSE06 wasn't run in that cell, and its energies at those charges are given the same changes. Any other charge takes the change of the nearest one that was repeated without a trapped carrier. Where its own hole is spread and not trapped, that state takes the change of the one without it.", "Its levels in HSE06 aren't settled, since the study in r²SCAN, with self-interaction taken out, traps a hole on it, and the hybrid binds it less than that study does, and by under 0.6 eV if at all, starting from a structure from that study.", "Counting from the valence-band top, the study from r²SCAN's energies, in the same gap, has (+1/0) at 0.35 eV; (0/−1) at 6.50 eV. That study's energy at a charge of +1 isn't plain r²SCAN's, whose self-interaction tends to spread a carrier. The trapped hole's energy is taken from its orbital, as calculated in the same structure without that carrier. Not all of that study's levels are settled.", "These further numbers aren't settled. By HSE06's own states, at +2, +1, 0, −1 and −2, (+1/0) lies 0.13 eV inside the valence band, and (0/−1) lies 0.71 eV below the conduction-band bottom. The energy of so spread a hole depends on the cell. At its one k-point, the perfect crystal's highest filled level lies 0.02 eV below the valence-band top, and the hole gains up to 0.13 eV by exchange with itself."], "on DD-RSH-CAM": ["Our DFT code then relaxed the perfect cell and six of the defect's structures in DD-RSH-CAM, on the same lattice. The perfect cell's atoms moved by up to 0.01 Å, which gained 0.30 eV, and the defect's structures were given the same moves beforehand. The valence-band top and the gap of 8.89 eV are DD-RSH-CAM's by our DFT code for the crystal's own cell, whose atoms were relaxed likewise, but on a k-mesh and with its symmetry kept. That narrowed the gap by 0.03 eV. DD-RSH-CAM's share of exact exchange falls from 100% at short range to 27% at long range, which is the inverse of the crystal's electronic permittivity, and is half way between at 0.3 Å. Where a band edge is made of d levels whose shell isn't full, DD-RSH-CAM's gap can be far too wide: by 1 to 3 eV in the monoxides from MnO to NiO (Liu et al., 2020, J. Phys.: Condens. Matter 32, 015502). In our tests it is 0.7 eV too wide in TiO₂, whose shell is empty, and in LiCoO₂, whose cobalt has no moment, it is 6.5 eV where HSE06 gives 4.2.", "The study in r²SCAN has these doubts. A hole traps itself beside it by 0.35 eV, and in the perfect crystal by 0.36 eV, so the defect hardly binds it, and the energy and levels at a charge of +1 aren't counted. The hybrid started only from its structures, so a level beside a charge of +1 isn't settled here either.", "At a charge of +2, some of the holes are in a bond between the host's own O atoms. In DD-RSH-CAM the lowest such bond that we found in the perfect crystal, calculated likewise, has its own level (+2/0) 0.98 eV above the valence-band top. The defect's state in DD-RSH-CAM lies 0.06 eV higher than it would with such holes in such bonds far away (by that bond's energy in the first supercell), so they are taken as the host's, and that method counts no charge from +2 up. Whether a charge more positive than +1 is stable isn't known.", "At each structure's end our DFT code searched for a lower electronic state, with the net spin free. The atoms were held in that search, so it can miss a state that is lower only once they have moved. At a charge of −2 the state that counts is that search's, with two unpaired electrons, and lies 1.08 eV below the state with no net spin from which the search began, which is part of its gain on relaxing.", "With r²SCAN, VASP also relaxed the states that are stable or nearly so in a larger supercell, of 252 atoms whose images lie 14.5 Å apart, and corrected them likewise. That changed their energies by −0.04 eV at +1, 0.00 eV at 0 and +0.04 eV at −1. DD-RSH-CAM wasn't run in that cell, and its energies at those charges are given the same changes. Any other charge takes the change of the nearest one that was repeated without a trapped carrier. Where its own hole is spread and not trapped, that state takes the change of the one without it.", "As the Fermi level rises through the gap, the defect's charge seems to go from +2 to +1, then 0, then −1, then −2. (+2/+1) isn't settled, and came out 0.92 eV above the valence-band top and 7.98 eV below the conduction-band bottom. (+1/0) isn't settled, and came out 1.06 eV above the valence-band top and 7.83 eV below the conduction-band bottom. (0/−1) lies 7.48 eV above the valence-band top and 1.41 eV below the conduction-band bottom. (−1/−2) lies 8.56 eV above the valence-band top and 0.34 eV below the conduction-band bottom.", "Counting from the valence-band top, the study from r²SCAN's energies, in HSE06's gap of 7.2 eV, has (+1/0) at 0.35 eV; (0/−1) at 6.50 eV. That puts (+1/0) 6.90 eV and (0/−1) 0.74 eV below HSE06's conduction-band bottom. That study's energy at a charge of +1 isn't plain r²SCAN's, whose self-interaction tends to spread a carrier. The trapped hole's energy is taken from its orbital, as calculated in the same structure without that carrier. Not all of that study's levels are settled.", "At a charge of 0, it has 8 O at 2.13 to 2.26 Å, where Hf had 8 O at 2.13 to 2.26 Å. At a charge of +1, with one unpaired electron and 83% of the atoms' spin on one O, it has 8 O at 2.08 to 2.46 Å, where Hf had 8 O at 2.13 to 2.26 Å. At a charge of −1, with one unpaired electron and 77% of the atoms' spin on one Zr, it has 8 O at 2.21 to 2.32 Å, where Hf had 8 O at 2.13 to 2.26 Å. At a charge of +2, it has 8 O at 2.02 to 2.42 Å, where Hf had 8 O at 2.13 to 2.26 Å, and one O atom has moved 0.9 Å off its site, and two O have formed a bond of 1.43 Å. At a charge of −2, with two unpaired electrons and 75% of the atoms' spin on one Zr and one Hf, it has 8 O at 2.19 to 2.35 Å, where Hf had 8 O at 2.13 to 2.26 Å.", "The defect's own relaxation in DD-RSH-CAM gained 0.13 eV at +2, 0.18 eV at +1, 0.01 eV at 0, 0.02 eV at −1 and 1.15 eV at −2. With self-interaction taken out, the study in r²SCAN traps a hole 0.35 eV from the valence-band top, at a charge of +1. Methods can differ by half an eV or more on such a carrier, even on one structure.", "At a charge of −1 the defect can capture a hole from the valence-band top, which frees 7.48 eV. The atoms then move, by 1.3 amu^½ Å in mass-weighted distance, and give 1.00 eV to phonons, so the emission peaks at 6.48 eV. Of that relaxation, 0.38 eV is the correction for the cell's size, mostly for the ions' polarisation beyond it. The motion and its forces are only those within the cell. By the forces that set off that motion, the phonons' mean energy is 94 meV, and so the Huang–Rhys factor is 11. That makes the band 0.72 eV wide at half its height in the cold, and 0.74 eV at 300 K. The two states' parabolas cross 10.6 eV up, which is the classical barrier to capture without light. Any error in DD-RSH-CAM's gap passes into these energies. Stiff modes rule the phonons' mean energy, so the Huang–Rhys factor is a lower bound. This isn't the light of a transition within Zr's own d or f shells, which wasn't calculated. This hybrid's light, as it's calculated here, wasn't checked against measurement.", "Where Zr has a partly filled d or f shell, its levels are less sure, since its starting structures and spins come from semilocal functionals, and a hybrid too can misplace such a shell.", "In the study in r²SCAN, the last electron at a charge of −2 is bound hardly more deeply, if at all, than one that traps itself in the perfect crystal, which gains 0.55 eV with its self-interaction avoided. So it may belong or pass to the host, and that charge may not be stable.", "The search can miss holes that are trapped on separate anions, and the hybrid was given a further start for them only where its notes say so, on one choice of atoms. So a state with several holes may lie lower than any here, by some tenths of an eV or more, which would move or add levels on the valence band's side.", "This Zr has no valence electron left to give once the defect's charge is 0, so at +2 the further holes are on the host's atoms.", "Only the nearest neighbours are listed, so longer bonds may be left out."]}, "run_times": ["HSE06 single point, with a search for lower states, in our DFT code (96 atoms): 658 s on 8 vCPUs (AMD EPYC).", "HSE06 relaxation, with a search for lower states, in our DFT code, 8 runs (96 atoms): 410 to 4,079 s each on 8 vCPUs (AMD EPYC, Intel Xeon).", "HSE06 band edges of the host in our DFT code (12 atoms): 18 s on 16 vCPUs (AMD EPYC).", "HSE06 relaxation of the host's own cell in our DFT code (12 atoms): 39 s on 8 vCPUs (AMD EPYC).", "HSE06 band edges of the host in our DFT code (12 atoms): 88 s on 8 vCPUs (Intel Xeon).", "DD-RSH-CAM single point, with a search for lower states, in our DFT code, 2 runs (96 atoms): 407 to 839 s each on 8 vCPUs (AMD EPYC).", "DD-RSH-CAM relaxation, with a search for lower states, in our DFT code, 7 runs (96 atoms): 620 to 12,180 s each on 8 vCPUs (AMD EPYC, Intel Xeon).", "DD-RSH-CAM band edges of the host in our DFT code (12 atoms): 33 s on 16 vCPUs (AMD EPYC).", "DD-RSH-CAM relaxation of the host's own cell in our DFT code (12 atoms): 637 s on 8 vCPUs (Intel Xeon).", "DD-RSH-CAM band edges of the host in our DFT code (12 atoms): 148 s on 8 vCPUs (Intel Xeon).", "r²SCAN single point, with a search for lower states, in our DFT code, 4 runs (96 atoms): 58 to 129 s each on 8 vCPUs (AMD EPYC, Intel Xeon).", "r²SCAN single point of a reference in our DFT code, 2 runs (2 atoms): 7 to 8 s each on 8 vCPUs (AMD EPYC).", "G₀W₀ of the host in our DFT code (12 atoms): 10 s on 16 vCPUs (AMD EPYC).", "G₀W₀ of a doped supercell in our DFT code (96 atoms): 198 s on 16 vCPUs (Intel Xeon)."]}